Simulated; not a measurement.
{"formula": "Cr3Pt", "space_group": "Pm-3n", "property": "phonon-limited electrical resistivity", "method": {"name": "An attempt at harmonic phonons and their coupling to each spin's electrons by linear response in PBEsol, without spin–orbit coupling, and then at the Boltzmann equation with the spins held as they came out, whose result our own script scales to the converged plasma energies", "program": "dft"}, "notes": ["Magnons and disorder of the spins are left out. They add to the resistivity and mix the two spins' currents, the more so the nearer the ordering temperature is, which isn't calculated here. Spin–orbit coupling, which mixes the spins, is left out too, and may matter with Pt.", "These numbers are for spins that are held in order, which can itself make directions differ. If the real crystal orders only below 300 K, or not at all, then at 300 K its current isn't polarised, and any disordered moments may scatter more than the phonons do.", "It's in PBEsol since we don't run r²SCAN's linear response on magnets.", "The remaining notes are on the crystal's structure and ground state.", "r²SCAN puts the magnetic metals Cr, Fe and Co too low in energy beside many of their compounds, so one that has been made can seem unstable, most of all where that element is among its competing phases.", "r²SCAN can give a metal moments that are too large, or that the real one lacks, and can choose the wrong order.", "r²SCAN's large moments on Cr made several metals' volumes over 5% too large in our tests."], "caution": "Some of these results are doubtful; see the notes after them.", "structure": {"cell": {"a": 4.815}, "sites": [["Cr", "6c", 0.25, 0, 0.5], ["Pt", "2a", 0, 0, 0]], "relaxed_in": "r²SCAN", "starting_structure": "a measured one from the Crystallography Open Database"}, "values": {"resistivity_300K_microohm_cm": null}, "ground_state": {"method": "r²SCAN", "program": "dft", "energy_above_hull_meV_per_atom": 93, "magnetic_order": "antiferromagnetic"}, "notes_on_the_results": {"notes": ["No value is given. PBEsol loses or turns 50% of its moments, so the response would be of another state than the ground state's. Either state may be the real one.", "The run's numbers follow all the same. They may be far off.", "The DFT code relaxed the crystal again in PBEsol, starting from the ground state's magnetic order, where its volume is 9.4% smaller. The moments within its atoms' spheres are 50% below the ground state's. Linear response gave its harmonic phonons and their coupling to each spin's electrons, on a mesh that stands for a supercell 14 Å wide.", "With the spins held as they came out, the Boltzmann equation gives a perfect crystal 77.8 μΩ cm from phonons at 300 K, as the inverse of its mean conductivity. Its principal values are 63.9, 87.2 and 87.2. The mean free path, weighted by the current, is 2.49 nm. That is so short that a real crystal's resistivity would begin to saturate.", "Carriers, in PBEsol: those of each spin have a plasma energy of 1.65 eV and 0.37 states per eV per atom, with λ = 0.37 and λ_tr = 0.38. λ_tr counts each collision by how much it turns the current.", "The two spins conduct alike along every direction, so the current isn't polarised.", "By Drude's formula, the resistivity is scaled from the plasma energies on the Fermi surface's mesh to the converged ones. On half as many points along each axis of that mesh, it differs by up to 4%. For any spin that carries much of the current, the full mesh's density of states is within 3% of the converged one. The phonons' own mesh wasn't refined. The phonons were calculated directly at none of the wavevectors that would double the primitive cell, so an instability there could be missed.", "The remaining notes are on the crystal's structure and ground state.", "Its volume ends 7% larger than in the measured structure from which it began, which is beyond the usual error.", "In its magnetic order, a distortion strains the crystal by up to 0.5% and shifts atoms by up to 0.02 Å, which is averaged out in the structure that is given."], "on_the_method": {"known_error": "It leaves out magnons and disorder of the spins, and in our tests it gave 0.24 to 0.79 times the measured resistivities of seven magnets that are ordered at 300 K, and Fe's current a polarisation of 21%, against 77% measured in a film (arXiv:2412.20531). Those runs had passed the checks that this one failed."}}, "run_times": {"this_property": ["PBEsol single point, 2 runs (8 atoms, spin-polarised): 7 s (108 k-points) and 38 s (864 k-points) on 4 vCPUs (Intel Xeon).", "PBEsol relaxation (8 atoms, 500 k-points, spin-polarised, 7 steps): 14 s on 16 vCPUs (AMD EPYC).", "PBEsol DFPT electron–phonon coupling with its ground state and Boltzmann resistivity (8 atoms, 6×6×6 k-mesh, 3×3×3 q-mesh, 18×18×18 fine k- and q-mesh, spin-polarised): 63 min on 60 vCPUs (Intel Xeon).", "Together these used 63 vCPU-hours."]}}